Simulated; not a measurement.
{"material": "amorphous SiO₂/largely crystalline HfO₂ with an oxide layer of La, at 10.9×10¹⁴ cations/cm²", "family": "thinner and thicker dipole layers between amorphous silica and largely crystalline hafnia", "design": {"dopant": "La", "codopant": null, "share": 50, "cations": 12}, "added_cations_1e14_per_cm2": {"La": 10.88}, "method": "Learned potentials made this structure. NEP89 quenched the two films, and PET-MAD relaxed them, and then, with every mass set to 25 u, melted the middle of the stack at 5000 K, held it at 3200 K for 4.5 ps, cooled it to 1400 K in 9 ps and then to 100 K, and relaxed it. r²SCAN at 500 eV (PAW, Γ point, dipole correction) then relaxed it for up to 12 steps, towards 0.12 eV/Å. Atoms tagged 0 stayed where the potentials put them, and those tagged 2 moved as one body. The undoped stacks' and crystalline oxides' values were calculated beforehand in the DFT code, with the same PAW files. A threshold shift is the vacuum step of a blank, which is the same stack with a layer of HfO₂, less this stack's. The blank's layer has as many cations as this one. What HSE06 adds to the blank is taken from a blank with eight. No cell was tested for whether bonds still join the silica to the hafnia.", "check_against_measurements": "At this dose the method failed its check. With La, Al and Y, mean shifts from the blank were 0.37 V off, where predicting no shift gives 0.29, though the three came out in the measured order. From the stack with no layer, which wasn't the check's zero, they were 0.20 V off. The measured values were interpolated or scaled from other doses, and the other elements and quantities are unchecked at this one. Measured with La alone, in other stacks: −55 mV for each 10¹⁴/cm² (Suarez-Segovia et al., IEEE Electron Device Letters), and −0.35 V from a cap of unknown dose (Sato et al., VLSI Symposium 2008).", "limits": "There is no silicon channel, gate metal or fixed charge, and the layer was put at the interface by hand. The potentials have no explicit long-range electrostatics. PET-MAD's energies favour large dipoles more than r²SCAN's do, so it probably exaggerates differences between layers. The slab's free faces can set its gap. The melt's height is fixed by an assumed volume for each oxide, which the added thickness mostly repeats.", "note": "This is one small glass. Its step scatters from glass to glass by 0.6 to 1.2 V, depending on the layer, so only the mean of many is a prediction. A state's shares are as the DFT code divides it among the atoms, and another division would give other shares.", "zero_of_the_shifts": "The blank only adds HfO₂ to HfO₂, which should shift nothing, yet its vacuum step lies 0.41 ± 0.05 V from that of the stack with no layer, for an unknown cause. So the zero of these shifts is unsure by about that much, and those from the blank were mostly more negative than the measured ones.", "threshold_shift_of_all_cells_V": {"mean": -0.911, "standard_error": 0.063, "cells": 128, "mean_from_the_stack_with_no_layer": -0.501}, "r2SCAN": {"vacuum_step_hafnia_less_silica_eV": -1.802, "slab_gap_eV": 4.282, "highest_filled_state_shares": {"O": 0.95, "Si": 0.02, "Hf": 0.0, "La": 0.02}, "lowest_empty_state_shares": {"O": 0.39, "Si": 0.0, "Hf": 0.59, "La": 0.01}, "threshold_shift_V": -0.745, "largest_force_left_eV_per_angstrom": 0.165, "dopants": {"La": {"effective_coordination_number": 5.53, "oxygen_bond_angstrom": 2.421, "share_of_its_oxygens_on_Si": 0.42, "share_of_its_oxygens_on_Hf": 0.69}}, "Si_O_Si_bridges": 37, "oxygens_on_one_Si": 22, "O_O_bonds": 0}, "structure_from_the_learned_potentials": {"cell_angstrom": [10.5, 10.5, 31.0], "elements": "O O Si O O O O Si Si O O Si O O O Si O O Si Si Si O O Si O O O Si O O Si Si O O O O O Si Si O O O Si Si O O Si O O Si O O O O O O O O O Si O Si Si O O O O Si Si O O Si Hf O O O Hf Hf O O O Hf O Hf O Hf Hf O O Hf Hf O O O O Hf O O O O Hf Hf O Hf Hf O O O O O O O O O Hf Hf Hf Hf O O O O O Hf O O Hf O O O O Hf O O O Hf Hf O O O Hf O O O O La O O O O O La La La O La La O La La O O O La O La O O O O O O La La", "tags": "100010111010110001101101111100110011101101010001000101011110010100001000112212121111212222222122211212122112112211121222122111111112122211221221111111111111111111111111111111", "positions_angstrom": [[1.415, 7.969, 11.74], [0.514, 7.755, 7.998], [7.578, 5.099, 6.037], [5.448, 2.96, 7.391], [3.98, 8.38, 13.667], [6.96, 9.418, 5.82], [4.48, 3.84, 9.691], [1.695, 3.823, 17.016], [3.347, 0.123, 9.494], [1.35, 4.02, 5.452], [5.319, 6.143, 13.426], [0.034, 3.964, 6.437], [2.621, 0.411, 10.885], [8.299, 6.599, 11.738], [3.249, 5.728, 5.683], [6.077, 6.374, 8.29], [7.47, 6.648, 5.463], [9.56, 6.309, 9.406], [0.68, 8.798, 12.921], [3.808, 7.034, 6.447], [8.041, 2.891, 11.243], [9.275, 1.99, 11.827], [5.039, 7.69, 5.618], [9.979, 1.025, 12.906], [3.634, 6.593, 11.584], [7.383, 9.996, 10.393], [8.55, 4.28, 10.598], [8.288, 5.876, 10.316], [6.71, 7.757, 7.724], [0.316, 5.029, 7.628], [7.836, 0.64, 9.265], [5.845, 9.744, 10.973], [4.504, 6.445, 7.821], [2.979, 3.756, 7.524], [5.482, 0.307, 12.157], [4.718, 9.758, 9.813], [10.176, 7.844, 13.752], [4.164, 3.02, 8.348], [4.654, 7.442, 12.582], [1.681, 8.551, 16.717], [4.05, 3.232, 5.2], [1.704, 6.123, 9.795], [5.555, 2.891, 5.785], [5.409, 5.85, 15.07], [9.461, 0.794, 8.631], [3.743, 1.508, 8.756], [9.966, 0.881, 7.101], [5.764, 8.263, 11.731], [0.534, 10.145, 6.789], [2.902, 4.169, 5.932], [2.411, 9.718, 8.528], [6.932, 3.192, 12.372], [6.595, 4.036, 5.272], [4.655, 4.605, 15.678], [0.008, 2.388, 6.825], [0.842, 1.759, 13.41], [6.678, 6.139, 9.808], [1.411, 5.376, 12.384], [9.866, 4.024, 14.2], [0.559, 6.25, 8.639], [9.084, 4.483, 5.871], [9.85, 0.832, 18.547], [1.488, 8.949, 7.442], [7.483, 2.045, 9.973], [8.576, 0.774, 6.291], [6.12, 1.372, 5.609], [6.996, 5.216, 7.572], [7.029, 0.372, 6.546], [1.981, 6.492, 11.368], [2.605, 8.134, 6.556], [6.599, 0.377, 8.17], [6.583, 7.89, 6.099], [7.167, 6.026, 20.413], [3.376, 8.998, 22.005], [6.605, 5.594, 25.792], [1.686, 0.346, 23.986], [4.373, 3.846, 21.754], [2.797, 9.093, 24.268], [8.087, 4.336, 19.884], [9.463, 3.844, 23.788], [9.317, 10.265, 19.709], [2.103, 2.194, 19.904], [8.651, 7.377, 19.983], [7.162, 2.419, 19.875], [4.162, 2.096, 25.756], [1.944, 5.609, 20.315], [0.21, 0.343, 25.373], [4.216, 0.347, 23.792], [9.411, 2.096, 25.747], [2.8, 2.096, 24.277], [8.047, 5.593, 24.264], [9.41, 5.599, 25.743], [6.606, 9.089, 25.792], [3.126, 2.2, 22.009], [1.354, 2.094, 25.8], [5.461, 0.34, 25.377], [4.213, 3.843, 23.793], [0.526, 5.784, 21.782], [6.027, 8.088, 20.799], [6.932, 3.842, 23.985], [4.343, 7.298, 21.631], [5.46, 7.341, 25.37], [7.0, 5.732, 15.406], [5.461, 3.842, 25.378], [8.049, 2.093, 24.27], [8.3, 5.817, 22.127], [3.46, 6.97, 19.841], [1.683, 3.844, 23.987], [5.829, 2.594, 21.4], [7.54, 8.614, 15.144], [9.46, 7.343, 23.781], [6.933, 0.342, 23.983], [0.738, 7.07, 19.558], [2.009, 3.885, 15.425], [3.425, 8.803, 15.701], [0.208, 3.844, 25.376], [7.101, 7.477, 16.763], [2.797, 5.596, 24.27], [1.352, 5.596, 25.794], [9.464, 0.348, 23.785], [4.974, 7.211, 15.956], [4.211, 7.341, 23.786], [6.605, 2.09, 25.796], [7.51, 9.203, 19.92], [6.51, 0.462, 19.812], [6.564, 6.195, 18.402], [9.861, 0.21, 21.746], [9.62, 0.471, 16.992], [0.849, 3.956, 19.804], [4.037, 9.34, 17.547], [0.498, 9.063, 21.672], [0.208, 7.343, 25.368], [8.333, 9.176, 22.02], [1.68, 7.344, 23.976], [4.163, 9.092, 25.743], [8.047, 9.093, 24.262], [1.322, 3.748, 13.624], [3.391, 3.993, 20.014], [6.931, 7.343, 23.975], [1.354, 9.091, 25.792], [9.894, 7.414, 21.654], [9.412, 9.094, 25.738], [4.161, 5.596, 25.748], [5.848, 2.986, 18.521], [6.729, 1.445, 15.964], [4.77, 0.376, 21.523], [3.15, 3.057, 12.883], [3.08, 5.618, 22.133], [8.896, 2.117, 18.78], [0.071, 3.631, 17.101], [3.466, 0.705, 19.638], [8.747, 6.02, 13.765], [10.066, 9.047, 15.789], [6.634, 10.492, 14.243], [9.001, 0.766, 14.191], [2.236, 9.014, 19.024], [3.09, 0.686, 12.993], [10.384, 10.075, 12.272], [4.816, 1.066, 17.422], [4.858, 4.085, 11.796], [0.95, 0.838, 18.783], [4.195, 0.093, 15.224], [7.264, 8.988, 17.995], [4.527, 4.935, 17.991], [0.63, 1.664, 21.26], [9.808, 3.726, 21.524], [9.09, 7.017, 16.678], [5.533, 5.508, 21.391], [1.624, 9.443, 14.106], [8.395, 1.84, 21.886], [2.016, 5.268, 17.773], [2.693, 2.732, 17.747], [8.783, 2.484, 15.919], [9.941, 5.628, 18.23]]}, "structure_after_r2SCAN": {"cell_angstrom": [10.5, 10.5, 31.0], "elements": "O O Si O O O O Si Si O O Si O O O Si O O Si Si Si O O Si O O O Si O O Si Si O O O O O Si Si O O O Si Si O O Si O O Si O O O O O O O O O Si O Si Si O O O O Si Si O O Si Hf O O O Hf Hf O O O Hf O Hf O Hf Hf O O Hf Hf O O O O Hf O O O O Hf Hf O Hf Hf O O O O O O O O O Hf Hf Hf Hf O O O O O Hf O O Hf O O O O Hf O O O Hf Hf O O O Hf O O O O La O O O O O La La La O La La O La La O O O La O La O O O O O O La La", "tags": "100010111010110001101101111100110011101101010001000101011110010100001000112212121111212222222122211212122112112211121222122111111112122211221221111111111111111111111111111111", "positions_angstrom": [[1.682, 8.328, 11.499], [0.514, 7.755, 7.998], [7.578, 5.099, 6.037], [5.448, 2.96, 7.391], [4.029, 8.461, 13.665], [6.96, 9.418, 5.82], [4.538, 3.868, 9.654], [2.285, 4.503, 16.768], [3.38, 0.106, 9.482], [1.35, 4.02, 5.452], [5.514, 6.352, 13.356], [0.034, 3.964, 6.437], [2.728, 0.407, 10.902], [8.364, 6.794, 11.71], [3.249, 5.728, 5.683], [6.077, 6.374, 8.29], [7.47, 6.648, 5.463], [9.568, 6.238, 9.422], [1.076, 9.296, 12.665], [3.808, 7.034, 6.447], [8.096, 2.891, 11.218], [9.538, 2.312, 11.634], [5.039, 7.69, 5.618], [10.354, 1.434, 12.712], [3.726, 6.712, 11.553], [7.464, 9.984, 10.332], [8.181, 4.413, 10.713], [8.265, 6.001, 10.345], [6.71, 7.757, 7.724], [0.316, 5.029, 7.628], [7.868, 0.642, 9.232], [5.906, 9.766, 10.872], [4.504, 6.445, 7.821], [2.979, 3.756, 7.524], [5.605, 0.39, 11.992], [4.764, 9.742, 9.724], [10.617, 8.368, 13.582], [4.164, 3.02, 8.348], [4.729, 7.584, 12.558], [2.117, 9.241, 16.591], [4.05, 3.232, 5.2], [1.753, 6.229, 9.755], [5.555, 2.891, 5.785], [5.866, 6.249, 14.966], [9.461, 0.794, 8.631], [3.743, 1.508, 8.756], [9.966, 0.881, 7.101], [5.827, 8.331, 11.655], [0.534, 10.145, 6.789], [2.902, 4.169, 5.932], [2.411, 9.718, 8.528], [7.031, 2.85, 12.432], [6.595, 4.036, 5.272], [5.251, 4.981, 15.688], [0.008, 2.388, 6.825], [1.22, 2.23, 13.071], [6.647, 6.236, 9.82], [1.337, 5.839, 12.344], [10.241, 4.364, 14.136], [0.559, 6.25, 8.639], [9.084, 4.483, 5.871], [10.559, 1.541, 18.348], [1.488, 8.949, 7.442], [7.57, 2.066, 9.928], [8.576, 0.774, 6.291], [6.12, 1.372, 5.609], [6.996, 5.216, 7.572], [7.029, 0.372, 6.546], [2.09, 6.779, 11.263], [2.605, 8.134, 6.556], [6.599, 0.377, 8.17], [6.583, 7.89, 6.099], [7.891, 6.755, 20.187], [4.157, 9.731, 21.83], [7.455, 6.326, 25.598], [2.536, 1.078, 23.792], [5.124, 4.574, 21.566], [3.647, 9.825, 24.074], [8.745, 5.044, 19.639], [10.312, 4.576, 23.594], [10.057, 10.949, 19.488], [2.796, 2.939, 19.708], [9.38, 8.085, 19.745], [7.789, 3.149, 19.543], [5.012, 2.828, 25.563], [2.625, 6.345, 20.247], [1.06, 1.074, 25.18], [5.066, 1.078, 23.598], [10.261, 2.827, 25.554], [3.65, 2.827, 24.083], [8.897, 6.325, 24.071], [10.26, 6.33, 25.55], [7.456, 9.821, 25.599], [3.903, 2.931, 21.835], [2.204, 2.826, 25.607], [6.311, 1.072, 25.184], [5.063, 4.575, 23.599], [1.263, 6.51, 21.7], [6.765, 8.836, 20.578], [7.782, 4.573, 23.792], [5.107, 8.033, 21.419], [6.31, 8.073, 25.177], [7.483, 6.278, 15.154], [6.31, 4.574, 25.184], [8.898, 2.825, 24.076], [9.058, 6.56, 21.901], [4.132, 7.698, 19.685], [2.533, 4.576, 23.793], [6.576, 3.351, 21.126], [7.926, 9.26, 14.936], [10.31, 8.074, 23.587], [7.783, 1.074, 23.789], [1.423, 7.785, 19.47], [2.52, 4.4, 15.167], [3.855, 9.309, 15.575], [1.058, 4.575, 25.182], [7.608, 8.07, 16.502], [3.647, 6.327, 24.077], [2.202, 6.328, 25.601], [10.314, 1.079, 23.592], [5.452, 7.631, 15.844], [5.061, 8.073, 23.593], [7.455, 2.822, 25.603], [8.247, 9.894, 19.618], [7.279, 1.163, 19.624], [7.159, 6.896, 18.235], [10.582, 0.95, 21.545], [10.292, 1.145, 16.811], [1.556, 4.736, 19.63], [4.582, 9.95, 17.343], [1.266, 9.817, 21.414], [1.058, 8.075, 25.174], [9.137, 9.864, 21.825], [2.529, 8.076, 23.782], [5.013, 9.823, 25.549], [8.897, 9.824, 24.069], [1.69, 4.17, 13.436], [4.079, 4.724, 19.854], [7.781, 8.075, 23.782], [2.204, 9.822, 25.599], [10.641, 8.165, 21.426], [10.262, 9.826, 25.544], [5.011, 6.328, 25.554], [6.504, 3.635, 18.193], [7.153, 2.015, 15.741], [5.509, 1.104, 21.281], [3.489, 3.611, 12.623], [3.861, 6.345, 21.969], [9.58, 2.803, 18.591], [0.665, 4.335, 16.948], [4.157, 1.456, 19.427], [9.357, 6.479, 13.654], [10.467, 9.695, 15.545], [7.057, 11.143, 13.934], [9.494, 1.23, 14.083], [2.838, 9.746, 18.897], [3.475, 1.196, 12.804], [10.647, 10.486, 12.03], [5.244, 1.798, 17.064], [5.33, 4.435, 11.577], [1.652, 1.587, 18.574], [4.616, 0.556, 14.927], [8.034, 9.585, 17.725], [5.116, 5.669, 17.873], [1.346, 2.414, 21.052], [10.448, 4.462, 21.29], [9.58, 7.55, 16.336], [6.273, 6.241, 21.189], [1.976, 10.043, 13.817], [9.174, 2.553, 21.809], [2.629, 5.993, 17.405], [3.295, 3.468, 17.564], [9.232, 3.054, 15.812], [10.69, 6.394, 17.963]]}, "run_times": ["melt and quench of 2 cells with the learned potential PET-MAD, 64 runs (174 atoms): 2,395 to 6,739 s each on 4 vCPUs (AMD EPYC, Intel Xeon).", "r²SCAN relaxation, 128 runs (174 atoms): 139 to 1,175 s each on 16 vCPUs (AMD EPYC, Intel Xeon).", "HSE06 single point, 4 runs (174 atoms): 492 to 1,382 s each on 16 vCPUs (AMD EPYC, Intel Xeon)."]}